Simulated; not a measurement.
{"formula": "Zr3AgO", "space_group": "Pm-3m", "property": "Bader charges", "method": {"name": "r²SCAN, with Bader's analysis of the density", "program": "our DFT code", "known_error": "In our tests on over 100 crystals, our DFT code's and VASP's mean charges of an element differed by 0.01 e in the median, and by about 0.3 e at most, in perchlorates, where our DFT code's match a calculation with all the electrons."}, "notes": ["A Bader charge is not an oxidation state: in a salt it's usually smaller, and in an alloy it also counts how the atoms share the space.", "Our own script averages the atoms' charges, and gives any maximum of the density on a bond between two like atoms of a non-metal or metalloid to those atoms.", "Electrons between the atoms, as in an electride, count as an atom's unless the density has a maximum there."], "caution": "The crystal's structure or ground state is in some doubt; see the notes after the results.", "structure": {"cell": {"a": 4.448}, "sites": [["Zr", "3c", 0, 0.5, 0.5], ["Ag", "1a", 0, 0, 0], ["O", "1b", 0.5, 0.5, 0.5]], "relaxed_in": "r²SCAN", "starting_structure": "a calculated one from the Alexandria database"}, "values": {"mean_charges_e": {"Zr": 1.1, "Ag": -1.69, "O": -1.6}, "mean_basin_volumes_Å3": {"Zr": 17.1, "Ag": 26.7, "O": 10.1}}, "ground_state": {"method": "r²SCAN", "program": "our DFT code", "energy_above_hull_meV_per_atom": 128, "magnetic_order": "ferromagnetic", "kind_of_order_is_decided_in_this_method": false}, "notes_on_the_results": {"notes": ["The remaining notes are on the crystal's structure and ground state.", "The magnetic order is undecided, since the lowest states are too close to rank with confidence. DFT often gives a metal weak moments that the real one lacks, so this one's may not be real."]}, "run_times": {"this_property": ["Our DFT code, r²SCAN single point with Bader charges (5 atoms, 11×11×11 k-mesh, spin-polarised): 30 s on 4 vCPUs (Intel Xeon)."]}}